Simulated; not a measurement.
{"formula": "TlSn2MoF8", "space_group": "P-1", "property": "effective masses", "method": {"name": "r²SCAN+U without spin–orbit coupling or phonons, as the bare bands' conductivity masses, averaged over each edge's carriers at 300 K", "program": "The DFT code and BoltzTraP2 26.3.1", "known_error": "We have no test on magnets, whose masses depend strongly on the functional and the U."}, "notes": ["A carrier's mass is the harmonic mean over directions.", "The distance to the next band is the least at one k-point, among the states within 0.1 eV of the edge.", "A density-of-states mass is that of one band with both spins which would hold as many carriers.", "Spin–orbit coupling on its heavy atoms can change the masses markedly.", "The moments are held in their order, which a real crystal may have lost at 300 K. Another order, even of nearly the same energy, can halve or double a heavy mass.", "These masses can depend strongly on the U, and with the same U two codes differed by a quarter in one of our tests. Real carriers in such a crystal may hop as small polarons, which are left out.", "Coordinates of k are in the reciprocal axes of the conventional cell.", "The remaining notes are on the crystal's structure and ground state.", "The gap in r²SCAN+U may be too narrow, but a U on Mo or W can also open a gap in a crystal that is really a metal.", "r²SCAN+U can choose the wrong magnetic order, or give one to a crystal that really has none."], "caution": "The crystal's structure or ground state is in some doubt; see the notes after the results.", "structure": {"cell": {"a": 4.871, "b": 5.176, "c": 8.215, "alpha": 81.47, "beta": 87, "gamma": 90.55}, "sites": [["Tl", "1a", 0, 0, 0], ["Sn", "2i", 0.4649, 0.4608, 0.746], ["Mo", "1b", 0, 0, 0.5], ["F", "2i", 0.1963, 0.8214, 0.3191], ["F", "2i", 0.2523, 0.8509, 0.6862], ["F", "2i", 0.2766, 0.319, 0.449], ["F", "2i", 0.2609, 0.4085, 0.105]], "relaxed_in": "r²SCAN+U (U = 2.7 eV on Mo)", "starting_structure": "a calculated one from the Alexandria database"}, "values": {"electron_mass_mₑ": 0.68, "electron_masses_by_direction_mₑ": {"at 20° from [11−1]": 0.39, "at 26° from [1−11]": 0.73, "at 11° from [011]": 2.0}, "electron_density_of_states_mass_mₑ": 0.51, "effective_density_of_conduction_states_at_300_K_per_cm3": 9.2e+18, "conduction_bottom_at": "zone-boundary point k = (0.5, 0.5, 0.5)", "distance_to_the_next_conduction_band_of_its_spin_eV": 0.7, "distance_to_the_conduction_bottom_of_the_other_spin_eV": 0.11, "hole_mass_mₑ": 1.8, "hole_masses_by_direction_mₑ": {"at 15° from the normal to the ab plane": 1.1, "at 20° from [1−10]": 2.4, "at 12° from [110]": 3.0}, "hole_density_of_states_mass_mₑ": 1.2, "effective_density_of_valence_states_at_300_K_per_cm3": 3.4e+19, "valence_top_at": "Γ", "distance_to_the_next_valence_band_of_its_spin_eV": 0.3, "distance_to_the_valence_top_of_the_other_spin_eV": 0.39}, "ground_state": {"method": "r²SCAN+U", "program": "dft", "energy_above_hull_meV_per_atom": 27, "magnetic_order": "ferromagnetic", "kind_of_order_is_decided_in_this_method": false}, "notes_on_the_results": {"notes": ["The remaining notes are on the crystal's structure and ground state.", "The crystal's relaxation moved far from the starting structure.", "The magnetic order is undecided, since the lowest states are too close to rank with confidence.", "The gap depends on the order: in r²SCAN+U and on the same k-points, another state, with opposed spins and no net moment, has a gap that is 0.20 eV wider."]}, "run_times": {"this_property": ["r²SCAN+U single point with band energies, 5 runs (12 atoms, 196 k-points, spin-polarised): from 28 s (bands at 142 k-points) to 79 s (bands at 320 k-points) on 16 vCPUs (Intel Xeon), summing to 3.6 min.", "BoltzTraP2, band interpolation and Boltzmann transport (12 atoms, 6 bands, 669 irreducible k-points): 11 s on 4 vCPUs (Intel Xeon).", "Together these used 58 vCPU-minutes."]}}